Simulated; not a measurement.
{"formula": "YPS", "space_group": "Pnma", "property": "point defect", "of": {"defect": "Br on S's site", "site": ["S", "4c", 0.4867, 0.25, 0.6888]}, "method": {"name": "HSE06 supercell at one k-point, with the atoms held where r²SCAN left them after a search in PBEsol, and corrected for its size", "program": "VASP 6.6.1, with our DFT code for the band gap and the permittivities, and pydefect 0.10.1 for the correction"}, "notes": ["Only the nearest neighbours are listed, so longer bonds may be left out.", "A shallow level's depth isn't the hybrid's own, since the model takes its mass and permittivity from the study in r²SCAN."], "caution": "Some of these results are doubtful; see the notes after them.", "structure": {"cell": {"a": 5.378, "b": 5.335, "c": 16.744}, "sites": [["Y", "4c", 0.0124, 0.25, 0.147], ["Y", "4c", 0.4855, 0.25, 0.8619], ["P", "8d", 0.2043, 0.5386, 0.9972], ["S", "4c", 0.0089, 0.25, 0.3162], ["S", "4c", 0.4867, 0.25, 0.6888]], "relaxed_in": "r²SCAN", "starting_structure": "a calculated one from the Materials Project"}, "values": {"host_band_gap_eV": 0.9, "stable_charges": [1, 0], "transition_levels": [{"charges": "+1/0", "above_valence_band_eV": 0.89, "below_conduction_band_eV": 0.01, "kind": "shallow donor"}]}, "ground_state": {"method": "r²SCAN", "program": "our DFT code", "energy_above_hull_meV_per_atom": 0, "magnetic_order": "none"}, "notes_on_the_results": {"notes": ["Charges from +1 to −1 were calculated, in a supercell of 96 atoms whose images lie 10.8 Å apart. There, at one mean-value k-point, away from Γ, VASP relaxed twelve defect structures with PBEsol, and then, with r²SCAN, the best at each charge that the defect held. A relaxation stops, often at its first step in the second functional, once it is predicted to gain under 4 meV more in the first or 8 meV in the second, and that gain is counted. One that runs out of steps may have up to 50 meV left. The size correction (after Kumagai and Oba) uses a static permittivity of 15.5 to 19.5 by axis, from our DFT code's perturbation theory with r²SCAN. That functional gives this crystal a direct gap of only 0.55 eV, so the permittivity is a rough one, from a coarse k-mesh that avoids the points of high symmetry. Of two sites it is on the one that is lowest at a charge of +1, by 0.11 eV in PBEsol. Its other charges were started only there, and on another site its levels may differ.", "VASP then ran HSE06 on two of the defect's structures and on the perfect cell, with the atoms held. Those are the states that were stable in r²SCAN or might become so, and the hybrid hasn't tested any other charge. The valence-band top is the perfect cell's highest level, moved by r²SCAN's step from its k-point to the true top, and the gap of 0.9 eV is HSE06's by our DFT code.", "As the Fermi level rises through the gap, the defect's charge goes from +1 to 0. (+1/0) is shallow: no deeper state of its electron was found, and a hydrogen-like model with a calculated band mass of 0.34 free-electron masses binds it by roughly 0.015 eV. No negative state was found to be stable in the gap.", "Counting from the valence-band top, the study from r²SCAN's energies, in the same gap, has (+1/0) shallow, about 0.015 eV from the conduction-band bottom by a hydrogen-like model.", "At a charge of +1, it has 5 Y at 2.89 to 3.04 Å and 4 S at 3.34 to 3.37 Å, where S had 5 Y at 2.76 to 2.90 Å and 4 S at 3.38 to 3.42 Å.", "In HSE06 some of the charge is in a band at a charge of 0, so that state is left out.", "At a charge of −1 the extra electrons spread widely from each of the search's usual starting structures that settled in PBEsol, whose conduction band lies too low. So four distorted starting structures were relaxed again at a k-point where that band lies 0.31 eV higher. The lowest structure that kept those electrons localised was relaxed in r²SCAN at the usual k-point, and kept them there too.", "These further numbers aren't settled. A state at a charge of 0 isn't counted, since some of the charge is in a band. If it is counted, then by HSE06's own states, at +1 and 0, (+1/0) lies 0.36 eV inside the conduction band. The energy of so spread an electron depends on the cell. At its one k-point, the perfect crystal's lowest empty level lies 0.62 eV above the conduction-band bottom, and the electron gains up to 0.07 eV by exchange with itself.", "The remaining notes are on the crystal's structure and ground state.", "At its size, the gap in r²SCAN is typically 20 to 40% too narrow, by our tests, and can be under half the real one."], "on_the_method": {"known_error": "Twenty donors' levels were 0.13 eV from measured ones on average, but the eight deeper than 0.1 eV were 0.3 off and the worst 1.2."}}, "run_times": {"this_property": ["Our DFT code, r²SCAN single point (24 atoms, 18 k-points): 8 s on 4 vCPUs (AMD EPYC 9R45).", "Our DFT code, HSE06 single point with band energies (24 atoms, 36 k-points, bands at 3 k-points): 4.9 min on 32 vCPUs (Intel Xeon).", "Our DFT code, r²SCAN single point with band energies (24 atoms, 36 k-points, bands at 4 k-points): 21 s on 4 vCPUs (Intel Xeon).", "Our DFT code, r²SCAN DFPT permittivity and Born charges with their ground state (24 atoms, 18 k-points): 3.3 min on 16 vCPUs (Intel Xeon).", "Our DFT code, r²SCAN DFPT Γ-point phonons with their ground state (24 atoms, 18 k-points): 28 min on 16 vCPUs (Intel Xeon).", "pydefect, finite-size charge corrections, 19 runs: 2 to 4 s each on 4 vCPUs (AMD EPYC), summing to 50 s.", "Its runs, timed or not, include those on the perfect crystal, and the semilocal search for the defect's structures."]}}